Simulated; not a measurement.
{"formula": "C8H14O6", "space_group": "P2_1", "property": "band gap", "method": {"name": "HSE06, without phonons or spin–orbit coupling, but for the values that name the coupling", "program": "dft", "known_error": "In our tests on crystals of molecules or rare-gas atoms, HSE06's gap was 2 to 4.6 eV narrower than our G₀W₀'s and 3.8 narrower than one measured band gap, though 0.3 above one edge of absorption."}, "notes": ["Coordinates of k are in the reciprocal axes of the conventional cell."], "structure": {"cell": {"a": 5.987, "b": 7.363, "c": 10.675, "beta": 94.26}, "sites": [["C", "2a", 0.0154, 0, 0.3615], ["C", "2a", 0.1632, 0.7032, 0.2913], ["C", "2a", 0.1638, 0.616, 0.085], ["C", "2a", 0.2203, 0.8762, 0.3647], ["C", "2a", 0.2554, 0.4565, 0.1634], ["C", "2a", 0.3435, 0.5538, 0.2864], ["C", "2a", 0.4179, 0.3383, 0.0992], ["C", "2a", 0.4227, 0.1296, 0.7215], ["H", "2a", 0.0038, 0.2865, 0.1222], ["H", "2a", 0.0153, 0.641, 0.3275], ["H", "2a", 0.0395, 0.5327, 0.736], ["H", "2a", 0.1194, 0.4283, 0.5957], ["H", "2a", 0.1449, 0.2475, 0.3888], ["H", "2a", 0.1692, 0.7639, 0.527], ["H", "2a", 0.3045, 0.0201, 0.7365], ["H", "2a", 0.3592, 0.9478, 0.3249], ["H", "2a", 0.3301, 0.2705, 0.0189], ["H", "2a", 0.37, 0.1968, 0.6333], ["H", "2a", 0.4154, 0.2272, 0.7984], ["H", "2a", 0.4825, 0.4088, 0.4293], ["H", "2a", 0.4444, 0.9167, 0.935], ["H", "2a", 0.4878, 0.2352, 0.1644], ["O", "2a", 0.0573, 0.1594, 0.4339], ["O", "2a", 0.0627, 0.3582, 0.1949], ["O", "2a", 0.1076, 0.7517, 0.1598], ["O", "2a", 0.1326, 0.624, 0.9716], ["O", "2a", 0.2945, 0.8281, 0.4894], ["O", "2a", 0.332, 0.4368, 0.3896]], "relaxed_in": "r²SCAN+rVV10", "starting_structure": "a measured one from the Crystallography Open Database"}, "values": {"band_gap_eV": 5.83, "gap_type": "indirect, but nearly direct", "valence_top_at": "zone-boundary point k = (0.5, 0, 0)", "conduction_bottom_at": "zone-boundary point k = (0.5, 0, −0.5)", "least_direct_gap_eV": 5.85, "least_direct_gap_at": "zone-boundary point k = (0.5, 0, 0)", "band_gap_with_spin_orbit_eV": 5.83}, "ground_state": {"method": "r²SCAN+rVV10", "program": "dft", "energy_above_hull_meV_per_atom": 184, "band_gap_eV": 4.53, "magnetic_order": "none"}, "notes_on_the_results": {"notes": ["At their nearest, the two edges' k-points lie 0.30 Å⁻¹ apart.", "Spin–orbit coupling doesn't change the gap in r²SCAN on this structure, and so is taken not to change HSE06's."]}, "run_times": {"this_property": ["HSE06 single point with band energies (56 atoms, 18 k-points, bands at 7 k-points): 37 s on 16 vCPUs (AMD EPYC).", "r²SCAN single point, 2 runs (56 atoms): 13 s (24 k-points) and 27 s (90 k-points) on 16 vCPUs (Intel Xeon).", "r²SCAN single point with band energies, 4 runs (56 atoms, 24 k-points): from 11 s (bands at 30 k-points) to 35 s (bands at 74 k-points) on 16 vCPUs, summing to 88 s.", "r²SCAN+SOC single point with band energies (56 atoms, 24 k-points, with a search for the band edges over many further k-points): 2.1 min on 16 vCPUs (Intel Xeon).", "Together these used 77 vCPU-minutes.", "Of these, the runs added for a study of the band edges with spin–orbit coupling (methods run: r²SCAN, r²SCAN+SOC) used 67 vCPU-minutes.", "A calculation may also rest on runs that weren't added for it."]}}